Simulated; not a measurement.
{"material": "amorphous Ba₀.₆Sc₀.₄O₁.₂ on GaN", "family": "amorphous insulators on GaN and silicon carbide", "design": {"channel": "GaN", "host": "Ba", "guest": "Sc", "share": 0.4, "nitrogen": 0}, "what": "one periodic stack of amorphous Ba₀.₆Sc₀.₄O₁.₂ and GaN(0001), with two interfaces", "formula": "Ba27Ga120Sc18H18N120O63", "method": "Quenched from the melt with the learned potential PET-MAD, and partly relaxed in r²SCAN with the channel's inner planes held. The barriers use this stack's line-up, HSE06 edges for the channel, and dielectric-dependent PBE0 edges for the vibrating glass. The channel is two mirrored halves, whose backs are capped with hydrogen and face each other across a gap.", "check_against_measurements": {"summary": "Barriers for holes were compared with 18 photoemission values from three groups, mostly of simple oxides on GaN. A change of insulator within one group's values was 0.63 eV off, against 1.03 eV for predicting no change, but among the metal oxides alone it was hardly better than predicting no change. Barriers for electrons failed the same check (1.6 eV off, no better than no change), and oxynitrides, the interface's own dipole and the other properties are unchecked.", "properties": {"barrier for holes": {"bar": "missed, with an error in a change of 0.63 eV, where 0.5 was allowed and predicting no change gives 1.03", "least_change_taken_as_resolved": "0.65 eV"}}, "failed": {"barrier for electrons": "an error in a change of 1.63 eV, against a bar of 0.50 and 1.60 for predicting no change"}}, "known_limit": "Against 12 measured cases on GaN and SiC, ten of this method's conduction edges were within about 0.8 eV, as often high as low. MgO's was about 3 eV too low, and that of an oxide of Al and Ti 1.5 eV too high. So a change in the barrier for electrons between insulators was no better than predicting none.", "caveats": ["By our own rule, a cell is partly crystallised if its cations' strongest Bragg peak is over half a perfect crystal's. Glassy ones have 0.15 to 0.4 of it, and some lie between.", "The hybrid's gaps of these glasses can miss those of real films by about 2 eV either way. Silica's is 9.9 eV against a measured 8.9 (Afanas'ev and Stesmans, 2000), and MgO's barriers on GaN are 2.3 eV for holes and 0.1 for electrons, against a measured 1.2 and 2.8 (Supardan and colleagues, 2019)."], "quench_ps": 13.8, "partly_crystallised": false, "strongest_bragg_peak_of_the_cations": 0.275, "barriers_ev": {"electrons": 1.388, "holes": 0.231}, "r2scan_gap_at_one_k_point_ev": 1.748, "largest_force_left_ev_angstrom": 0.132, "structure_from_learned_potential": {"lattice_angstrom": [[9.567, 5.524, 0.0], [-9.567, 5.524, 0.0], [0.0, 0.0, 52.116]], "sites_fractional": [["Ga", 0.0243, 0.5033, 0.5377], ["Ga", 0.1716, 0.8386, 0.538], ["Ga", 0.015, 0.0246, 0.5378], ["Ga", 0.1612, 0.3202, 0.5407], ["Ga", 0.3111, 0.6452, 0.536], ["Ga", 0.3415, 0.17, 0.5283], ["Ga", 0.5003, 0.4937, 0.5416], ["Ga", 0.6603, 0.8233, 0.5407], ["Ga", 0.4992, 0.0027, 0.5406], ["Ga", 0.6764, 0.3343, 0.5321], ["Ga", 0.844, 0.6722, 0.5432], ["Ga", 0.835, 0.1665, 0.5401], ["N", 0.1653, 0.675, 0.523], ["N", 0.3386, 0.0016, 0.5248], ["N", 0.1794, 0.173, 0.522], ["N", 0.3333, 0.489, 0.5268], ["N", 0.4896, 0.8262, 0.5285], ["N", 0.511, 0.3364, 0.5246], ["N", 0.6707, 0.6596, 0.5282], ["N", 0.8314, 0.9973, 0.5277], ["N", 0.6679, 0.163, 0.5258], ["N", 0.8467, 0.5033, 0.5287], ["N", 0.0037, 0.8444, 0.5283], ["N", 0.0005, 0.3272, 0.5259], ["Ga", 0.1667, 0.6678, 0.4869], ["Ga", 0.3338, 0.9969, 0.4873], ["Ga", 0.1654, 0.1674, 0.486], ["Ga", 0.3332, 0.4971, 0.4891], ["Ga", 0.4989, 0.8322, 0.4898], ["Ga", 0.5025, 0.3368, 0.4867], ["Ga", 0.6676, 0.6659, 0.4902], ["Ga", 0.8322, 0.9991, 0.4895], ["Ga", 0.6669, 0.164, 0.4881], ["Ga", 0.8379, 0.5038, 0.4888], ["Ga", 0.0001, 0.8349, 0.4897], ["Ga", 1.0, 0.3319, 0.4887], ["N", 0.0, 0.5, 0.4763], ["N", 0.1667, 0.8333, 0.4763], ["N", 0.0, 0.0, 0.4763], ["N", 0.1667, 0.3333, 0.4763], ["N", 0.3333, 0.6667, 0.4763], ["N", 0.3333, 0.1667, 0.4763], ["N", 0.5, 0.5, 0.4763], ["N", 0.6667, 0.8333, 0.4763], ["N", 0.5, 0.0, 0.4763], ["N", 0.6667, 0.3333, 0.4763], ["N", 0.8333, 0.6667, 0.4763], ["N", 0.8333, 0.1667, 0.4763], ["Ga", 0.0, 0.5, 0.4387], ["Ga", 0.1667, 0.8333, 0.4387], ["Ga", 0.0, 0.0, 0.4387], ["Ga", 0.1667, 0.3333, 0.4387], ["Ga", 0.3333, 0.6667, 0.4387], ["Ga", 0.3333, 0.1667, 0.4387], ["Ga", 0.5, 0.5, 0.4387], ["Ga", 0.6667, 0.8333, 0.4387], ["Ga", 0.5, 0.0, 0.4387], ["Ga", 0.6667, 0.3333, 0.4387], ["Ga", 0.8333, 0.6667, 0.4387], ["Ga", 0.8333, 0.1667, 0.4387], ["N", 0.1667, 0.6667, 0.4264], ["N", 0.3333, 1.0, 0.4264], ["N", 0.1667, 0.1667, 0.4264], ["N", 0.3333, 0.5, 0.4264], ["N", 0.5, 0.8333, 0.4264], ["N", 0.5, 0.3333, 0.4264], ["N", 0.6667, 0.6667, 0.4264], ["N", 0.8333, 1.0, 0.4264], ["N", 0.6667, 0.1667, 0.4264], ["N", 0.8333, 0.5, 0.4264], ["N", 0.0, 0.8333, 0.4264], ["N", 1.0, 0.3333, 0.4264], ["Ga", 0.1667, 0.6667, 0.3889], ["Ga", 0.3333, 1.0, 0.3889], ["Ga", 0.1667, 0.1667, 0.3889], ["Ga", 0.3333, 0.5, 0.3889], ["Ga", 0.5, 0.8333, 0.3889], ["Ga", 0.5, 0.3333, 0.3889], ["Ga", 0.6667, 0.6667, 0.3889], ["Ga", 0.8333, 1.0, 0.3889], ["Ga", 0.6667, 0.1667, 0.3889], ["Ga", 0.8333, 0.5, 0.3889], ["Ga", 0.0, 0.8333, 0.3889], ["Ga", 1.0, 0.3333, 0.3889], ["N", 0.0, 0.5, 0.3766], ["N", 0.1667, 0.8333, 0.3766], ["N", 0.0, 0.0, 0.3766], ["N", 0.1667, 0.3333, 0.3766], ["N", 0.3333, 0.6667, 0.3766], ["N", 0.3333, 0.1667, 0.3766], ["N", 0.5, 0.5, 0.3766], ["N", 0.6667, 0.8333, 0.3766], ["N", 0.5, 0.0, 0.3766], ["N", 0.6667, 0.3333, 0.3766], ["N", 0.8333, 0.6667, 0.3766], ["N", 0.8333, 0.1667, 0.3766], ["Ga", 0.0, 0.5, 0.339], ["Ga", 0.1667, 0.8333, 0.339], ["Ga", 0.0, 0.0, 0.339], ["Ga", 0.1667, 0.3333, 0.339], ["Ga", 0.3333, 0.6667, 0.339], ["Ga", 0.3333, 0.1667, 0.339], ["Ga", 0.5, 0.5, 0.339], ["Ga", 0.6667, 0.8333, 0.339], ["Ga", 0.5, 0.0, 0.339], ["Ga", 0.6667, 0.3333, 0.339], ["Ga", 0.8333, 0.6667, 0.339], ["Ga", 0.8333, 0.1667, 0.339], ["N", 0.1667, 0.6667, 0.3267], ["N", 0.3333, 1.0, 0.3267], ["N", 0.1667, 0.1667, 0.3267], ["N", 0.3333, 0.5, 0.3267], ["N", 0.5, 0.8333, 0.3267], ["N", 0.5, 0.3333, 0.3267], ["N", 0.6667, 0.6667, 0.3267], ["N", 0.8333, 1.0, 0.3267], ["N", 0.6667, 0.1667, 0.3267], ["N", 0.8333, 0.5, 0.3267], ["N", 0.0, 0.8333, 0.3267], ["N", 1.0, 0.3333, 0.3267], ["H", 0.3333, 1.0, 0.3072], ["H", 0.1667, 0.1667, 0.3072], ["H", 0.3333, 0.5, 0.3072], ["H", 0.5, 0.8333, 0.3072], ["H", 0.6667, 0.6667, 0.3072], ["H", 0.6667, 0.1667, 0.3072], ["H", 0.8333, 0.5, 0.3072], ["H", 0.0, 0.8333, 0.3072], ["H", 1.0, 0.3333, 0.3072], ["Ga", 0.9815, 0.4817, 0.0013], ["Ga", 0.1654, 0.8328, 0.9986], ["Ga", 0.0039, 0.0083, 1.0], ["Ga", 0.1704, 0.3407, 0.9973], ["Ga", 0.332, 0.6642, 0.0062], ["Ga", 0.3319, 0.1694, 0.9988], ["Ga", 0.5115, 0.5044, 0.9991], ["Ga", 0.6666, 0.8386, 0.9982], ["Ga", 0.4909, 0.0013, 0.9974], ["Ga", 0.6795, 0.333, 0.0036], ["Ga", 0.8363, 0.6738, 1.0], ["Ga", 0.832, 0.1827, 0.0024], ["N", 0.1581, 0.6572, 0.0104], ["N", 0.3286, 1.0, 0.012], ["N", 0.1702, 0.1765, 0.012], ["N", 0.3405, 0.5009, 0.0118], ["N", 0.4966, 0.8366, 0.0112], ["N", 0.5068, 0.3337, 0.0113], ["N", 0.6706, 0.6754, 0.0123], ["N", 0.8323, 0.0091, 0.0107], ["N", 0.6561, 0.1568, 0.0138], ["N", 0.8339, 0.5092, 0.0141], ["N", 0.0024, 0.8385, 0.0123], ["N", 0.007, 0.3341, 0.0139], ["Ga", 0.164, 0.6661, 0.05], ["Ga", 0.333, 0.0005, 0.0492], ["Ga", 0.1673, 0.1681, 0.0492], ["Ga", 0.3339, 0.4975, 0.05], ["Ga", 0.5021, 0.8363, 0.0498], ["Ga", 0.4999, 0.3329, 0.0494], ["Ga", 0.6674, 0.6678, 0.0495], ["Ga", 0.8336, 0.0008, 0.0492], ["Ga", 0.6646, 0.1643, 0.0508], ["Ga", 0.8336, 0.5022, 0.051], ["Ga", 0.0004, 0.8341, 0.0495], ["Ga", 0.002, 0.3333, 0.0507], ["N", 0.0, 0.5, 0.0621], ["N", 0.1667, 0.8333, 0.0621], ["N", 0.0, 0.0, 0.0621], ["N", 0.1667, 0.3333, 0.0621], ["N", 0.3333, 0.6667, 0.0621], ["N", 0.3333, 0.1667, 0.0621], ["N", 0.5, 0.5, 0.0621], ["N", 0.6667, 0.8333, 0.0621], ["N", 0.5, 0.0, 0.0621], ["N", 0.6667, 0.3333, 0.0621], ["N", 0.8333, 0.6667, 0.0621], ["N", 0.8333, 0.1667, 0.0621], ["Ga", 0.0, 0.5, 0.0997], ["Ga", 0.1667, 0.8333, 0.0997], ["Ga", 0.0, 0.0, 0.0997], ["Ga", 0.1667, 0.3333, 0.0997], ["Ga", 0.3333, 0.6667, 0.0997], ["Ga", 0.3333, 0.1667, 0.0997], ["Ga", 0.5, 0.5, 0.0997], ["Ga", 0.6667, 0.8333, 0.0997], ["Ga", 0.5, 0.0, 0.0997], ["Ga", 0.6667, 0.3333, 0.0997], ["Ga", 0.8333, 0.6667, 0.0997], ["Ga", 0.8333, 0.1667, 0.0997], ["N", 0.1667, 0.6667, 0.112], ["N", 0.3333, 1.0, 0.112], ["N", 0.1667, 0.1667, 0.112], ["N", 0.3333, 0.5, 0.112], ["N", 0.5, 0.8333, 0.112], ["N", 0.5, 0.3333, 0.112], ["N", 0.6667, 0.6667, 0.112], ["N", 0.8333, 1.0, 0.112], ["N", 0.6667, 0.1667, 0.112], ["N", 0.8333, 0.5, 0.112], ["N", 0.0, 0.8333, 0.112], ["N", 1.0, 0.3333, 0.112], ["Ga", 0.1667, 0.6667, 0.1495], ["Ga", 0.3333, 1.0, 0.1495], ["Ga", 0.1667, 0.1667, 0.1495], ["Ga", 0.3333, 0.5, 0.1495], ["Ga", 0.5, 0.8333, 0.1495], ["Ga", 0.5, 0.3333, 0.1495], ["Ga", 0.6667, 0.6667, 0.1495], ["Ga", 0.8333, 1.0, 0.1495], ["Ga", 0.6667, 0.1667, 0.1495], ["Ga", 0.8333, 0.5, 0.1495], ["Ga", 0.0, 0.8333, 0.1495], ["Ga", 1.0, 0.3333, 0.1495], ["N", 0.0, 0.5, 0.1618], ["N", 0.1667, 0.8333, 0.1618], ["N", 0.0, 0.0, 0.1618], ["N", 0.1667, 0.3333, 0.1618], ["N", 0.3333, 0.6667, 0.1618], ["N", 0.3333, 0.1667, 0.1618], ["N", 0.5, 0.5, 0.1618], ["N", 0.6667, 0.8333, 0.1618], ["N", 0.5, 0.0, 0.1618], ["N", 0.6667, 0.3333, 0.1618], ["N", 0.8333, 0.6667, 0.1618], ["N", 0.8333, 0.1667, 0.1618], ["Ga", 0.0, 0.5, 0.1993], ["Ga", 0.1667, 0.8333, 0.1993], ["Ga", 0.0, 0.0, 0.1993], ["Ga", 0.1667, 0.3333, 0.1993], ["Ga", 0.3333, 0.6667, 0.1993], ["Ga", 0.3333, 0.1667, 0.1993], ["Ga", 0.5, 0.5, 0.1993], ["Ga", 0.6667, 0.8333, 0.1993], ["Ga", 0.5, 0.0, 0.1993], ["Ga", 0.6667, 0.3333, 0.1993], ["Ga", 0.8333, 0.6667, 0.1993], ["Ga", 0.8333, 0.1667, 0.1993], ["N", 0.1667, 0.6667, 0.2116], ["N", 0.3333, 1.0, 0.2116], ["N", 0.1667, 0.1667, 0.2116], ["N", 0.3333, 0.5, 0.2116], ["N", 0.5, 0.8333, 0.2116], ["N", 0.5, 0.3333, 0.2116], ["N", 0.6667, 0.6667, 0.2116], ["N", 0.8333, 1.0, 0.2116], ["N", 0.6667, 0.1667, 0.2116], ["N", 0.8333, 0.5, 0.2116], ["N", 0.0, 0.8333, 0.2116], ["N", 1.0, 0.3333, 0.2116], ["H", 0.3333, 1.0, 0.2312], ["H", 0.1667, 0.1667, 0.2312], ["H", 0.3333, 0.5, 0.2312], ["H", 0.5, 0.8333, 0.2312], ["H", 0.6667, 0.6667, 0.2312], ["H", 0.6667, 0.1667, 0.2312], ["H", 0.8333, 0.5, 0.2312], ["H", 0.0, 0.8333, 0.2312], ["H", 1.0, 0.3333, 0.2312], ["O", 0.3239, 0.1802, 0.964], ["Sc", 0.6689, 0.1401, 0.5984], ["O", 0.4366, 0.7105, 0.9094], ["O", 0.3392, 0.6125, 0.8137], ["O", 0.4707, 0.2134, 0.7722], ["O", 0.3785, 0.6038, 0.7487], ["Sc", 0.8894, 0.9973, 0.7122], ["Ba", 0.1539, 0.6881, 0.8109], ["Ba", 0.1628, 0.7858, 0.7156], ["O", 0.0795, 0.9386, 0.6128], ["Ba", 0.2472, 0.161, 0.7383], ["Sc", 0.9711, 0.313, 0.7941], ["Ba", 0.9988, 0.9169, 0.6587], ["O", 0.8476, 0.6724, 0.9644], ["O", 0.9232, 0.823, 0.7157], ["O", 0.7109, 0.7793, 0.7678], ["O", 0.2469, 0.6196, 0.6885], ["O", 0.8812, 0.6699, 0.5778], ["O", 0.81, 0.378, 0.7885], ["O", 0.5034, 0.0471, 0.5748], ["O", 0.6232, 0.5684, 0.9132], ["Ba", 0.6028, 0.158, 0.7358], ["O", 0.7022, 0.833, 0.8638], ["Ba", 0.4248, 0.104, 0.6694], ["O", 0.8309, 0.3342, 0.9784], ["Sc", 0.9038, 0.3685, 0.8921], ["O", 0.6712, 0.9992, 0.623], ["Sc", 0.0142, 0.8573, 0.9466], ["Ba", 0.2533, 0.1667, 0.8044], ["Sc", 0.6154, 0.3901, 0.7853], ["Ba", 0.0049, 0.4158, 0.6051], ["O", 0.9943, 0.3842, 0.8282], ["Sc", 0.0711, 0.7723, 0.5988], ["O", 0.6572, 0.8338, 0.9633], ["O", 0.1468, 0.3, 0.7852], ["O", 0.0135, 0.0111, 0.9653], ["O", 0.0913, 0.5022, 0.7733], ["Ba", 0.9864, 0.1778, 0.9351], ["Sc", 0.8265, 0.4327, 0.8314], ["Ba", 0.7466, 0.5216, 0.6997], ["Ba", 0.5024, 0.3066, 0.8691], ["O", 0.079, 0.1643, 0.5655], ["O", 0.7324, 0.3111, 0.6175], ["O", 0.4581, 0.1997, 0.917], ["O", 0.1585, 0.9189, 0.9182], ["O", 0.8555, 0.8377, 0.923], ["O", 0.7936, 0.2133, 0.9158], ["Sc", 0.8936, 0.783, 0.7534], ["Sc", 0.2787, 0.7385, 0.6571], ["O", 0.2682, 0.2215, 0.8471], ["O", 0.3529, 0.0405, 0.7185], ["Ba", 0.704, 0.382, 0.938], ["O", 0.8284, 0.1013, 0.8001], ["O", 0.8268, 0.1892, 0.5747], ["O", 0.486, 0.0225, 0.9624], ["Ba", 0.2241, 0.4223, 0.8546], ["Sc", 0.3362, 0.0473, 0.9408], ["Ba", 0.8061, 0.1929, 0.6633], ["Ba", 0.5077, 0.7746, 0.7082], ["O", 0.6556, 0.2677, 0.6926], ["O", 0.7635, 0.3017, 0.8615], ["O", 0.1824, 0.8441, 0.6695], ["O", 0.1714, 0.8263, 0.9638], ["Sc", 0.5716, 0.68, 0.8887], ["O", 0.6385, 0.4232, 0.8229], ["Sc", 0.6201, 0.8387, 0.6477], ["Ba", 0.6447, 0.531, 0.61], ["O", 0.4749, 0.8927, 0.6673], ["O", 0.9366, 0.5419, 0.9088], ["O", 0.9835, 0.9936, 0.7585], ["O", 0.7528, 0.7737, 0.6355], ["Sc", 0.6972, 0.6933, 0.9452], ["Ba", 0.9442, 0.7568, 0.8847], ["O", 0.171, 0.5318, 0.5628], ["O", 0.3791, 0.2711, 0.6367], ["O", 0.5438, 0.514, 0.9648], ["Ba", 0.6011, 0.9576, 0.9282], ["O", 0.0646, 0.1681, 0.7045], ["Sc", 0.5613, 0.5927, 0.7513], ["O", 0.9438, 0.5004, 0.7249], ["Ba", 0.5981, 0.6514, 0.8233], ["O", 0.0367, 0.293, 0.6402], ["O", 0.6397, 0.8028, 0.5749], ["Ba", 0.3043, 0.1633, 0.5955], ["O", 0.4697, 0.4258, 0.5738], ["Ba", 0.4021, 0.7674, 0.5939], ["Sc", 0.9259, 0.5288, 0.7611], ["O", 0.953, 0.6274, 0.8401], ["O", 0.4685, 0.4669, 0.7821], ["Ba", 0.1259, 0.4288, 0.7224], ["O", 0.4292, 0.6727, 0.6377], ["O", 0.1606, 0.6873, 0.6213], ["O", 0.4805, 0.5297, 0.8639], ["O", 0.766, 0.9404, 0.6807], ["Ba", 0.2772, 0.4045, 0.6568], ["Ba", 0.8648, 0.9674, 0.5972], ["Ba", 0.3664, 0.3817, 0.9327], ["O", 0.033, 0.7374, 0.7674], ["Ba", 0.1832, 0.6243, 0.9296], ["O", 0.759, 0.0316, 0.7357], ["Ba", 0.7962, 0.0838, 0.8488], ["Sc", 0.2937, 0.5049, 0.782], ["O", 0.1648, 0.3825, 0.9633], ["Sc", 0.8109, 0.9893, 0.7694], ["O", 0.2105, 0.8442, 0.5718], ["O", 0.5576, 0.5703, 0.714], ["O", 0.7373, 0.5457, 0.7561], ["O", 0.085, 0.3748, 0.8978]]}, "structure_after_r2scan": {"lattice_angstrom": [[9.567, 5.524, 0.0], [-9.567, 5.524, 0.0], [0.0, 0.0, 52.116]], "sites_fractional": [["Ga", 0.0235, 0.5034, 0.5383], ["Ga", 0.1686, 0.8382, 0.5388], ["Ga", 0.0112, 0.0218, 0.5382], ["Ga", 0.1587, 0.3178, 0.5411], ["Ga", 0.3109, 0.6455, 0.5367], ["Ga", 0.3415, 0.1711, 0.5301], ["Ga", 0.4964, 0.4905, 0.5417], ["Ga", 0.653, 0.8196, 0.5407], ["Ga", 0.4972, 0.001, 0.5406], ["Ga", 0.6749, 0.3336, 0.5326], ["Ga", 0.8397, 0.6711, 0.5431], ["Ga", 0.8325, 0.1644, 0.5409], ["N", 0.1647, 0.6753, 0.5235], ["N", 0.336, 0.0012, 0.5253], ["N", 0.1777, 0.1713, 0.5226], ["N", 0.3302, 0.4883, 0.5269], ["N", 0.4869, 0.8259, 0.5278], ["N", 0.5105, 0.336, 0.5243], ["N", 0.6667, 0.6577, 0.5282], ["N", 0.8279, 0.9949, 0.528], ["N", 0.6667, 0.1624, 0.526], ["N", 0.8457, 0.5031, 0.5289], ["N", 0.0008, 0.8426, 0.5282], ["N", 0.9986, 0.3263, 0.5264], ["Ga", 0.1668, 0.6681, 0.4874], ["Ga", 0.3335, 0.9975, 0.4879], ["Ga", 0.166, 0.1674, 0.4865], ["Ga", 0.3328, 0.4972, 0.4894], ["Ga", 0.4981, 0.8321, 0.4898], ["Ga", 0.5019, 0.3361, 0.4869], ["Ga", 0.6669, 0.6653, 0.4903], ["Ga", 0.8316, 0.9987, 0.4899], ["Ga", 0.6668, 0.164, 0.4884], ["Ga", 0.8378, 0.5037, 0.4892], ["Ga", 0.9998, 0.8348, 0.49], ["Ga", 0.9998, 0.3317, 0.4891], ["N", 0.0, 0.5, 0.4763], ["N", 0.1667, 0.8333, 0.4763], ["N", 0.0, 0.0, 0.4763], ["N", 0.1667, 0.3333, 0.4763], ["N", 0.3333, 0.6667, 0.4763], ["N", 0.3333, 0.1667, 0.4763], ["N", 0.5, 0.5, 0.4763], ["N", 0.6667, 0.8333, 0.4763], ["N", 0.5, 0.0, 0.4763], ["N", 0.6667, 0.3333, 0.4763], ["N", 0.8333, 0.6667, 0.4763], ["N", 0.8333, 0.1667, 0.4763], ["Ga", 0.0, 0.5, 0.4387], ["Ga", 0.1667, 0.8333, 0.4387], ["Ga", 0.0, 0.0, 0.4387], ["Ga", 0.1667, 0.3333, 0.4387], ["Ga", 0.3333, 0.6667, 0.4387], ["Ga", 0.3333, 0.1667, 0.4387], ["Ga", 0.5, 0.5, 0.4387], ["Ga", 0.6667, 0.8333, 0.4387], ["Ga", 0.5, 0.0, 0.4387], ["Ga", 0.6667, 0.3333, 0.4387], ["Ga", 0.8333, 0.6667, 0.4387], ["Ga", 0.8333, 0.1667, 0.4387], ["N", 0.1667, 0.6667, 0.4264], ["N", 0.3333, 1.0, 0.4264], ["N", 0.1667, 0.1667, 0.4264], ["N", 0.3333, 0.5, 0.4264], ["N", 0.5, 0.8333, 0.4264], ["N", 0.5, 0.3333, 0.4264], ["N", 0.6667, 0.6667, 0.4264], ["N", 0.8333, 1.0, 0.4264], ["N", 0.6667, 0.1667, 0.4264], ["N", 0.8333, 0.5, 0.4264], ["N", 0.0, 0.8333, 0.4264], ["N", 1.0, 0.3333, 0.4264], ["Ga", 0.1667, 0.6667, 0.3889], ["Ga", 0.3333, 1.0, 0.3889], ["Ga", 0.1667, 0.1667, 0.3889], ["Ga", 0.3333, 0.5, 0.3889], ["Ga", 0.5, 0.8333, 0.3889], ["Ga", 0.5, 0.3333, 0.3889], ["Ga", 0.6667, 0.6667, 0.3889], ["Ga", 0.8333, 1.0, 0.3889], ["Ga", 0.6667, 0.1667, 0.3889], ["Ga", 0.8333, 0.5, 0.3889], ["Ga", 0.0, 0.8333, 0.3889], ["Ga", 1.0, 0.3333, 0.3889], ["N", 0.0, 0.5, 0.3766], ["N", 0.1667, 0.8333, 0.3766], ["N", 0.0, 0.0, 0.3766], ["N", 0.1667, 0.3333, 0.3766], ["N", 0.3333, 0.6667, 0.3766], ["N", 0.3333, 0.1667, 0.3766], ["N", 0.5, 0.5, 0.3766], ["N", 0.6667, 0.8333, 0.3766], ["N", 0.5, 0.0, 0.3766], ["N", 0.6667, 0.3333, 0.3766], ["N", 0.8333, 0.6667, 0.3766], ["N", 0.8333, 0.1667, 0.3766], ["Ga", 0.0, 0.5, 0.339], ["Ga", 0.1667, 0.8333, 0.339], ["Ga", 0.0, 0.0, 0.339], ["Ga", 0.1667, 0.3333, 0.339], ["Ga", 0.3333, 0.6667, 0.339], ["Ga", 0.3333, 0.1667, 0.339], ["Ga", 0.5, 0.5, 0.339], ["Ga", 0.6667, 0.8333, 0.339], ["Ga", 0.5, 0.0, 0.339], ["Ga", 0.6667, 0.3333, 0.339], ["Ga", 0.8333, 0.6667, 0.339], ["Ga", 0.8333, 0.1667, 0.339], ["N", 0.1667, 0.6667, 0.3267], ["N", 0.3333, 1.0, 0.3267], ["N", 0.1667, 0.1667, 0.3267], ["N", 0.3333, 0.5, 0.3267], ["N", 0.5, 0.8333, 0.3267], ["N", 0.5, 0.3333, 0.3267], ["N", 0.6667, 0.6667, 0.3267], ["N", 0.8333, 1.0, 0.3267], ["N", 0.6667, 0.1667, 0.3267], ["N", 0.8333, 0.5, 0.3267], ["N", 0.0, 0.8333, 0.3267], ["N", 1.0, 0.3333, 0.3267], ["H", 0.3333, 1.0, 0.3072], ["H", 0.1667, 0.1667, 0.3072], ["H", 0.3333, 0.5, 0.3072], ["H", 0.5, 0.8333, 0.3072], ["H", 0.6667, 0.6667, 0.3072], ["H", 0.6667, 0.1667, 0.3072], ["H", 0.8333, 0.5, 0.3072], ["H", 0.0, 0.8333, 0.3072], ["H", 1.0, 0.3333, 0.3072], ["Ga", 0.9802, 0.4818, 0.0008], ["Ga", 0.1651, 0.8353, 0.9983], ["Ga", 0.0012, 0.008, 0.9999], ["Ga", 0.1657, 0.3368, 0.9964], ["Ga", 0.331, 0.664, 0.0053], ["Ga", 0.3317, 0.17, 0.9995], ["Ga", 0.5095, 0.5028, 0.9988], ["Ga", 0.6645, 0.8372, 0.9981], ["Ga", 0.4917, 0.0029, 0.9977], ["Ga", 0.6794, 0.3338, 0.0031], ["Ga", 0.8348, 0.6728, 0.9997], ["Ga", 0.8312, 0.1825, 0.0015], ["N", 0.1577, 0.6588, 0.0101], ["N", 0.3285, 0.0004, 0.0123], ["N", 0.1678, 0.1751, 0.0121], ["N", 0.3376, 0.4994, 0.0112], ["N", 0.4955, 0.8362, 0.0113], ["N", 0.507, 0.3343, 0.0117], ["N", 0.6689, 0.6739, 0.0123], ["N", 0.8298, 0.0083, 0.0108], ["N", 0.6573, 0.1588, 0.0139], ["N", 0.8336, 0.5092, 0.0141], ["N", 0.001, 0.8383, 0.0122], ["N", 0.0051, 0.3341, 0.0137], ["Ga", 0.1638, 0.6661, 0.0495], ["Ga", 0.333, 0.0005, 0.0492], ["Ga", 0.1667, 0.1681, 0.0491], ["Ga", 0.3335, 0.4972, 0.0495], ["Ga", 0.5017, 0.8361, 0.0495], ["Ga", 0.5004, 0.3331, 0.0493], ["Ga", 0.6673, 0.6677, 0.0493], ["Ga", 0.833, 0.001, 0.0489], ["Ga", 0.6649, 0.1646, 0.0506], ["Ga", 0.8335, 0.5022, 0.0508], ["Ga", 0.0002, 0.8341, 0.0493], ["Ga", 0.0017, 0.3331, 0.0503], ["N", 0.0, 0.5, 0.0621], ["N", 0.1667, 0.8333, 0.0621], ["N", 0.0, 0.0, 0.0621], ["N", 0.1667, 0.3333, 0.0621], ["N", 0.3333, 0.6667, 0.0621], ["N", 0.3333, 0.1667, 0.0621], ["N", 0.5, 0.5, 0.0621], ["N", 0.6667, 0.8333, 0.0621], ["N", 0.5, 0.0, 0.0621], ["N", 0.6667, 0.3333, 0.0621], ["N", 0.8333, 0.6667, 0.0621], ["N", 0.8333, 0.1667, 0.0621], ["Ga", 0.0, 0.5, 0.0997], ["Ga", 0.1667, 0.8333, 0.0997], ["Ga", 0.0, 0.0, 0.0997], ["Ga", 0.1667, 0.3333, 0.0997], ["Ga", 0.3333, 0.6667, 0.0997], ["Ga", 0.3333, 0.1667, 0.0997], ["Ga", 0.5, 0.5, 0.0997], ["Ga", 0.6667, 0.8333, 0.0997], ["Ga", 0.5, 0.0, 0.0997], ["Ga", 0.6667, 0.3333, 0.0997], ["Ga", 0.8333, 0.6667, 0.0997], ["Ga", 0.8333, 0.1667, 0.0997], ["N", 0.1667, 0.6667, 0.112], ["N", 0.3333, 1.0, 0.112], ["N", 0.1667, 0.1667, 0.112], ["N", 0.3333, 0.5, 0.112], ["N", 0.5, 0.8333, 0.112], ["N", 0.5, 0.3333, 0.112], ["N", 0.6667, 0.6667, 0.112], ["N", 0.8333, 1.0, 0.112], ["N", 0.6667, 0.1667, 0.112], ["N", 0.8333, 0.5, 0.112], ["N", 0.0, 0.8333, 0.112], ["N", 1.0, 0.3333, 0.112], ["Ga", 0.1667, 0.6667, 0.1495], ["Ga", 0.3333, 1.0, 0.1495], ["Ga", 0.1667, 0.1667, 0.1495], ["Ga", 0.3333, 0.5, 0.1495], ["Ga", 0.5, 0.8333, 0.1495], ["Ga", 0.5, 0.3333, 0.1495], ["Ga", 0.6667, 0.6667, 0.1495], ["Ga", 0.8333, 1.0, 0.1495], ["Ga", 0.6667, 0.1667, 0.1495], ["Ga", 0.8333, 0.5, 0.1495], ["Ga", 0.0, 0.8333, 0.1495], ["Ga", 1.0, 0.3333, 0.1495], ["N", 0.0, 0.5, 0.1618], ["N", 0.1667, 0.8333, 0.1618], ["N", 0.0, 0.0, 0.1618], ["N", 0.1667, 0.3333, 0.1618], ["N", 0.3333, 0.6667, 0.1618], ["N", 0.3333, 0.1667, 0.1618], ["N", 0.5, 0.5, 0.1618], ["N", 0.6667, 0.8333, 0.1618], ["N", 0.5, 0.0, 0.1618], ["N", 0.6667, 0.3333, 0.1618], ["N", 0.8333, 0.6667, 0.1618], ["N", 0.8333, 0.1667, 0.1618], ["Ga", 0.0, 0.5, 0.1993], ["Ga", 0.1667, 0.8333, 0.1993], ["Ga", 0.0, 0.0, 0.1993], ["Ga", 0.1667, 0.3333, 0.1993], ["Ga", 0.3333, 0.6667, 0.1993], ["Ga", 0.3333, 0.1667, 0.1993], ["Ga", 0.5, 0.5, 0.1993], ["Ga", 0.6667, 0.8333, 0.1993], ["Ga", 0.5, 0.0, 0.1993], ["Ga", 0.6667, 0.3333, 0.1993], ["Ga", 0.8333, 0.6667, 0.1993], ["Ga", 0.8333, 0.1667, 0.1993], ["N", 0.1667, 0.6667, 0.2116], ["N", 0.3333, 1.0, 0.2116], ["N", 0.1667, 0.1667, 0.2116], ["N", 0.3333, 0.5, 0.2116], ["N", 0.5, 0.8333, 0.2116], ["N", 0.5, 0.3333, 0.2116], ["N", 0.6667, 0.6667, 0.2116], ["N", 0.8333, 1.0, 0.2116], ["N", 0.6667, 0.1667, 0.2116], ["N", 0.8333, 0.5, 0.2116], ["N", 0.0, 0.8333, 0.2116], ["N", 1.0, 0.3333, 0.2116], ["H", 0.3333, 1.0, 0.2312], ["H", 0.1667, 0.1667, 0.2312], ["H", 0.3333, 0.5, 0.2312], ["H", 0.5, 0.8333, 0.2312], ["H", 0.6667, 0.6667, 0.2312], ["H", 0.6667, 0.1667, 0.2312], ["H", 0.8333, 0.5, 0.2312], ["H", 0.0, 0.8333, 0.2312], ["H", 1.0, 0.3333, 0.2312], ["O", 0.3263, 0.1843, 0.9652], ["Sc", 0.6578, 0.1323, 0.599], ["O", 0.395, 0.6651, 0.9135], ["O", 0.2816, 0.5706, 0.8149], ["O", 0.4137, 0.17, 0.7713], ["O", 0.3196, 0.5648, 0.7499], ["Sc", 0.8419, 0.9652, 0.7161], ["Ba", 0.0925, 0.646, 0.8139], ["Ba", 0.1149, 0.7711, 0.7169], ["O", 0.0568, 0.9322, 0.6152], ["Ba", 0.2393, 0.1803, 0.7356], ["Sc", 0.9098, 0.2713, 0.797], ["Ba", 0.955, 0.8935, 0.6612], ["O", 0.8421, 0.6693, 0.9643], ["O", 0.8628, 0.7822, 0.7173], ["O", 0.6469, 0.7328, 0.77], ["O", 0.2125, 0.6097, 0.69], ["O", 0.8677, 0.6723, 0.578], ["O", 0.7509, 0.34, 0.7897], ["O", 0.4954, 0.0394, 0.5748], ["O", 0.6166, 0.5653, 0.9121], ["Ba", 0.5586, 0.1288, 0.7357], ["O", 0.6344, 0.7823, 0.8641], ["Ba", 0.3917, 0.0877, 0.6693], ["O", 0.8284, 0.3355, 0.9778], ["Sc", 0.8627, 0.3239, 0.8873], ["O", 0.6513, 0.989, 0.6241], ["Sc", 0.0074, 0.8574, 0.9466], ["Ba", 0.1768, 0.0954, 0.8009], ["Sc", 0.5539, 0.347, 0.7854], ["Ba", 0.9936, 0.4088, 0.6066], ["O", 0.9251, 0.3392, 0.8317], ["Sc", 0.0507, 0.7689, 0.5998], ["O", 0.6458, 0.8235, 0.9635], ["O", 0.0905, 0.2639, 0.7942], ["O", 0.0012, 0.0084, 0.9655], ["O", 0.0323, 0.4579, 0.7753], ["Ba", 0.9724, 0.1197, 0.9248], ["Sc", 0.7578, 0.3882, 0.8316], ["Ba", 0.6979, 0.4925, 0.7012], ["Ba", 0.437, 0.2409, 0.8682], ["O", 0.0711, 0.1592, 0.566], ["O", 0.72, 0.3057, 0.617], ["O", 0.4496, 0.1857, 0.9173], ["O", 0.1498, 0.9623, 0.9203], ["O", 0.8454, 0.8342, 0.9232], ["O", 0.7694, 0.1512, 0.908], ["Sc", 0.8318, 0.7427, 0.7553], ["Sc", 0.2454, 0.7264, 0.6584], ["O", 0.2065, 0.1431, 0.8439], ["O", 0.3104, 0.0313, 0.7169], ["Ba", 0.6794, 0.3549, 0.9374], ["O", 0.7628, 0.0612, 0.8012], ["O", 0.817, 0.1792, 0.5755], ["O", 0.4889, 0.028, 0.9631], ["Ba", 0.1647, 0.3496, 0.85], ["Sc", 0.3243, 0.0424, 0.9423], ["Ba", 0.7846, 0.1761, 0.6657], ["Ba", 0.4674, 0.7476, 0.709], ["O", 0.6221, 0.2403, 0.6923], ["O", 0.6914, 0.257, 0.8616], ["O", 0.1439, 0.8258, 0.6707], ["O", 0.1709, 0.8378, 0.9635], ["Sc", 0.5127, 0.6321, 0.8889], ["O", 0.5721, 0.3794, 0.823], ["Sc", 0.5905, 0.826, 0.6493], ["Ba", 0.6158, 0.5029, 0.6125], ["O", 0.4419, 0.8806, 0.668], ["O", 0.8895, 0.4878, 0.9068], ["O", 0.9095, 0.9539, 0.7584], ["O", 0.7194, 0.7565, 0.6362], ["Sc", 0.6879, 0.6856, 0.9449], ["Ba", 0.8626, 0.69, 0.8848], ["O", 0.1695, 0.5343, 0.5637], ["O", 0.3839, 0.2904, 0.6358], ["O", 0.5388, 0.5062, 0.9645], ["Ba", 0.5663, 0.9271, 0.9281], ["O", 0.0109, 0.1397, 0.7074], ["Sc", 0.4973, 0.5486, 0.7521], ["O", 0.8987, 0.4795, 0.7263], ["Ba", 0.5367, 0.6002, 0.8243], ["O", 0.022, 0.2912, 0.6429], ["O", 0.614, 0.7902, 0.5743], ["Ba", 0.2793, 0.155, 0.5969], ["O", 0.4527, 0.4058, 0.5727], ["Ba", 0.3811, 0.763, 0.5955], ["Sc", 0.8715, 0.4934, 0.7627], ["O", 0.8822, 0.5844, 0.8406], ["O", 0.4038, 0.4185, 0.7814], ["Ba", 0.0816, 0.4122, 0.722], ["O", 0.397, 0.6596, 0.6398], ["O", 0.1361, 0.6792, 0.6215], ["O", 0.4156, 0.4692, 0.8669], ["O", 0.7234, 0.911, 0.6826], ["Ba", 0.2661, 0.4053, 0.6591], ["Ba", 0.8375, 0.9454, 0.5979], ["Ba", 0.3535, 0.3702, 0.933], ["O", 0.9721, 0.7002, 0.7704], ["Ba", 0.1374, 0.5475, 0.9283], ["O", 0.686, 0.9789, 0.7368], ["Ba", 0.7134, 0.033, 0.85], ["Sc", 0.231, 0.4623, 0.7836], ["O", 0.1548, 0.3725, 0.9624], ["Sc", 0.7366, 0.9417, 0.771], ["O", 0.194, 0.848, 0.5732], ["O", 0.4798, 0.5011, 0.715], ["O", 0.6793, 0.5067, 0.7566], ["O", 0.0525, 0.3458, 0.8941]]}, "definitions": "The barrier for holes is the channel's valence edge less the insulator's, and that for electrons is the insulator's conduction edge less the channel's. By our own rule, the glass's valence edge passes over one filled level for every 20 anions, which in oxides usually puts it 0.2 to 0.7 eV under the highest, and with nitrogen can put it further. Its conduction edge passes over up to as many empty levels that are spread over fewer than ten atoms.", "run_times": ["r²SCAN and HSE06 on the channel's crystal (4 atoms): 11 s on 16 vCPUs (Intel Xeon).", "melt, quench and vibrations of the glass with PET-MAD, 6 runs (99 atoms): 2,919 to 3,101 s each on 4 vCPUs (AMD EPYC).", "r²SCAN relaxation of the glass in the DFT code, 6 runs (99 atoms): 276 to 1,023 s each on 16 vCPUs (AMD EPYC, Intel Xeon).", "levels of the glass in the DFT code, once with HSE06 and twice with dielectric-dependent PBE0, 6 runs (99 atoms): 337 to 772 s each on 16 vCPUs (AMD EPYC, Intel Xeon).", "melt and quench of the insulator on the channel with PET-MAD, 10 runs (276 atoms): 1,122 to 2,822 s each on 16 vCPUs (AMD EPYC).", "r²SCAN relaxation of the stack in the DFT code, 10 runs (366 atoms): 577 to 1,699 s each on 16 vCPUs (AMD EPYC, Intel Xeon)."]}